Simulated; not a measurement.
{"formula": "Ba3Si2As4", "space_group": "C2/c", "property": "orbital make-up of the electronic states", "method": {"name": "r²SCAN+rVV10, with Löwdin's projections of the states", "program": "our DFT code", "known_error": "In our tests on 61 crystals, our DFT code and VASP agreed within 0.05 eV on a centre and 1 point on a share nine times in ten, but another choice of orbitals often changes a share by 10 to 60% of itself, and typically moves a centre by 0.1 eV, or by 0.3 for an early metal's d and 0.7 for a metal's p."}, "notes": ["Our DFT code projects the states on free atoms' orbitals, made orthogonal by Löwdin's method, and our own script averages over energy, so counts and shares are approximate.", "A shell's centre is the mean energy of the middle 80% of its filled states, over all its element's atoms, and its marks are the means around their 10% and 90% points. Its count includes its share of the bonds, so a formally empty shell has one too.", "Energies are from the valence-band top, and states are counted down to −17 eV. A shell may have gaps between its marks, so its centre is a mean and needn't be a level. Weight in a distant band can pull a mark far out, and the centre too.", "The shares of the highest filled and the lowest empty state are means over any states that are degenerate with them. Those within 0.3 eV can differ, since a flatter band nearby can outweigh that state.", "The rest of the states lies in shells that aren't named, such as most elements' outer s, or in no orbital, as between the atoms. Most metals' empty p shells aren't projected on, so their neighbours' counts and shares take in part of that weight.", "The empty d shell of Ba is projected on for the shares, and not for the counts.", "The d shell of Ba is wide enough to take in part of the neighbours' states, so its weight in the filled states can be too high.", "These states are calculated without spin–orbit coupling, which would split Ba 5p.", "The remaining notes are on the crystal's structure and ground state.", "A crystal with this formula and space group has been made, but this one began from another, predicted structure, and needn't have the same arrangement of atoms."], "caution": "The crystal's structure or ground state is in some doubt; see the notes after the results.", "values": {"filled_shells": {"Ba 5p": {"electrons_per_atom": 6.0, "centre_eV": -13.39, "lower_mark_eV": -13.9, "upper_mark_eV": -12.5}, "Si 3p": {"electrons_per_atom": 2.6, "centre_eV": null, "lower_mark_eV": null, "upper_mark_eV": -1.4}, "As 4s": {"electrons_per_atom": 1.7, "centre_eV": -10.07, "lower_mark_eV": -12.3, "upper_mark_eV": -5.3}, "As 4p": {"electrons_per_atom": 4.3, "centre_eV": -1.93, "lower_mark_eV": -5.5, "upper_mark_eV": -0.5}}, "shares_within_0.3_eV_of_the_valence_band_top_percent": {"As 4p": 77, "Ba 5d": 10, "Si 3p": 8, "the rest": 6}, "shares_within_0.3_eV_of_the_conduction_band_bottom_percent": {"Ba 5d": 31, "Si 3p": 29, "As 4p": 24, "As 4s": 8, "the rest": 8}, "shares_of_the_highest_filled_state_percent": {"As 4p": 78, "Si 3p": 9, "Ba 5d": 8, "the rest": 4}, "shares_of_the_lowest_empty_state_percent": {"Ba 5d": 33, "Si 3p": 32, "As 4p": 18, "As 4s": 10, "the rest": 7}}, "structure": {"cell": {"a": 15.982, "b": 9.33, "c": 6.929, "beta": 97.39}, "sites": [["Ba", "4e", 0, 0.0091, 0.25], ["Ba", "8f", 0.1257, 0.3757, 0.5482], ["Si", "8f", 0.1924, 0.161, 0.994], ["As", "8f", 0.0698, 0.2835, 1.019], ["As", "8f", 0.2054, 0.0647, 0.666]], "relaxed_in": "r²SCAN+rVV10", "starting_structure": "a calculated one from the Alexandria database"}, "ground_state": {"method": "r²SCAN+rVV10", "program": "our DFT code", "energy_above_hull_meV_per_atom": 89, "magnetic_order": "none"}, "notes_on_the_results": {"notes": ["Part of Si 3p lies far down, among the s bands, which pull its lower mark down to −10.6 eV, and can pull its centre too, which comes out at −4.63 eV, so neither is given as a value.", "The highest energy at which Ba 5p holds most of the states is −12.82 eV, and the next band begins 0.50 eV above that.", "The remaining notes are on the crystal's structure and ground state.", "The crystal lies 89 meV per atom above another structure of this formula, a measured one (COD 7222712) in space group C2/c too but with its atoms arranged differently.", "In r²SCAN+rVV10, a gap as narrow as this crystal's is often half the real one, or less."]}, "run_times": {"this_property": ["Our DFT code, r²SCAN+rVV10 single point with density of states, 2 runs (18 atoms, 80 k-points, 392-point k-mesh for the density of states): 51 to 52 s each on 16 vCPUs (AMD EPYC).", "Of these, the runs added for the analysis of the shells (methods run: r²SCAN+rVV10) used 14 vCPU-minutes.", "Of these, the runs added for the analysis of the band edges (methods run: r²SCAN+rVV10) used 14 vCPU-minutes.", "A calculation may also rest on runs that weren't added for it."]}}